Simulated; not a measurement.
{"film": "amorphous Ga–Zn oxide (Ga:Zn = 1:2)", "defect": "one H in an oxygen vacancy", "method": "Plane-wave PAW DFT in VASP 6.6.1, with the potentials In_d, Ga_d_GW, Zn, O and H, at 450 eV, in a periodic amorphous cell of about 72 metal atoms, made self-consistent at the one k-point (¼, ¼, ¼). Each run begins with a rough one in PBEsol, which in a charged cell gives a BRMIX warning, as it starts from neutral atoms. Every run is a single point at a structure that r²SCAN relaxed in our DFT code, in a cell that a learned potential had quenched. A defect's structure is a minimum from a search about one site. It needn't be the lowest there, nor its charge the stable one. The cell has one defect for about 100 O, and a uniform background cancels any charge. Its O are matched to the perfect film's by the least movement, which also names any vacant site, and a distance from the defect is from the nearest of that site and its H. r²SCAN and LAK are meta-GGAs, and HSE06 is a screened hybrid. A quadrupole coupling, as NMR sees it, is C_Q = eQV_zz/h, where V_zz is the largest principal value in size of the electric field gradient at the nucleus, with the atoms at rest and no spin. η is that tensor's asymmetry, from 0 to 1, and near 1 the sign of C_Q means little. Q is 2.85783 for ²H, −25.58 for ¹⁷O, 772 for ¹¹⁵In, 107 for ⁷¹Ga and 122 for ⁶⁷Zn, in mb (Pyykkö, Mol. Phys. 116, 1328, 2018), the last good to 8%. The cores are frozen, so their polarisation is left out. The atoms described are any H, any hydroxyl's O, the nearest metal to any H on metal and, where electrons are trapped, the nearby metal or pair of metals whose spheres gain most s electrons in r²SCAN. Beside an H, those must also match the metals that hold the electrons in our DFT code. If that leaves no O or no metal, the most changed one is added, which is that within 4 Å whose 1s level the defect moves most, up or down. In, Ga and Zn count as bonded to O within 2.65, 2.35 and 2.5 Å, and to H within 2.45, 2.2 and 2.25, and H to O within 1.3.", "film's_making": "The film is modelled by 7 cubic, periodic and stoichiometric cells of 156 atoms, with no surface and no hydrogen of their own. A learned potential cooled each from a melt, at 30 K/ps from 1,900 to 700 K, at no pressure. Most compositions were cooled more slowly, but those like this one then tend to crystallise. 1 more of this film's cells was dropped for beginning to crystallise. r²SCAN relaxed the cells to zero pressure, though a cube keeps a shear stress of about 1 GPa, and aged them: it put a vacancy (neutral, and +2) or a proton at each O, or a hydride beside each metal atom, relaxed, undid that and relaxed again, and kept any form that was over 0.04 eV lower with no O–O or metal–metal bond. A wider search can still find lower ones. A sputtered or ALD film isn't made so, and its structure may differ.", "known_errors": "Against PySCF's r²SCAN with all electrons in 11 small molecules, the gradients at In, Ga and Zn were on average 10 to 12% too small with the usual potentials, and 2 to 4% with semicore ones, which free the next s and p shells. With either they were about 4% too small at O, and 3% too large at H. In four cells of amorphous InGaZnO₄, semicore potentials raised In's by 10%, Ga's by 9% and Zn's by 4%. No value here is corrected for that. In five defects' cells with the usual potentials, a cutoff of 600 eV or four k-points moved an element's in r²SCAN by under 1% on average. No larger cell was tried, and no second code has repeated a film.", "lab_check": "Against seven measured couplings of Zn, Ga and O in crystalline oxides and hydroxides, r²SCAN's median miss was 20%, which misses our bar of 15%, LAK's 20% and HSE06's 18%. r²SCAN's were 20 to 26% too small at three Ga, 43% at the one Zn, and up to 17% too large at three O. With semicore potentials, which we tried afterwards, its median miss was 18%. We found none at In or H, or in a film.", "series": "Quadrupole couplings: single H atoms in oxygen vacancies in amorphous Ga–Zn oxide (Ga:Zn = 1:2)", "cell": {"name": "cell 2, site 134", "atoms_with_no_defect": "Ga24 Zn48 O84", "side_Å": 12.45, "film's_density_g/cm³": 5.14}, "charge": "−1", "hydrogen_is": "H on metal", "metals_about_the_vacant_site_in_the_perfect_film": "Zn4", "atoms_within_4_Å_of_the_defect_or_described_below,_by_their_numbers_in_this_cell,_xyz_in_Å": "the vacant site: -0.23 -2.77 2.76; H 155: 0.00 0.00 0.00; Zn 24: 0.80 1.39 0.26; Zn 64: 0.57 -1.44 2.28; Zn 46: -1.53 0.30 0.65; Zn 42: 0.96 -3.92 2.16; Zn 65: 0.60 -2.94 4.43; Zn 66: -2.11 -3.18 1.90; O 136: -1.07 -1.68 1.13; Zn 63: -0.04 -2.31 -0.44; O 82: 2.06 0.88 -1.27; Ga 1: 2.61 -0.72 -0.47; O 103: -0.58 2.73 0.13; O 105: -0.87 1.01 -2.51; O 102: -2.35 -4.68 3.19; O 137: 2.31 -1.26 1.29; Zn 28: -0.63 -5.44 3.94; O 134: 0.77 -3.96 0.18; O 143: 0.06 -5.71 2.14; O 111: -1.59 1.35 2.30; O 114: 0.84 0.14 3.39; O 78: 1.89 -2.14 -1.41; O 128: -1.81 -0.55 4.52; Zn 35: 1.01 0.96 -2.96; O 117: 2.51 -2.22 4.48; O 127: -3.22 0.63 -0.20; Zn 48: -1.63 -0.68 -2.81; O 144: 2.40 2.01 1.10; O 74: -0.87 -2.33 -2.21; O 93: -0.45 -2.64 6.11; O 77: 0.69 -4.85 5.24; O 122: 2.89 -4.11 2.25; Zn 55: -0.71 -5.27 0.38; O 109: -3.72 -2.00 2.07; O 138: -2.34 -4.11 0.08; Zn 60: 3.40 -2.27 2.57; Ga 5: -1.19 3.11 1.83; Ga 7: -0.78 0.82 3.86; Zn 70: -3.51 -1.01 3.77; Ga 6: -1.85 -1.51 6.10; Zn 45: 2.27 -0.31 4.60", "about_this_form": ["A wider search in r²SCAN has since found a lower form at this site and charge.", "In r²SCAN this form's highest filled level lies over the conduction edge or within 0.3 eV of it, so in a larger cell the band may take its electrons.", "The perfect film here is a lower form of the cell, to which the search for this defect led.", "Its H is bonded as at charge +1, and metals nearby trap the two further electrons. Except in Ga-rich films with no In, such forms nearly always lie over their site's form at +1 in HSE06, even with the Fermi level at the conduction edge."], "nuclei": [{"nucleus": "²H of atom 155", "is": "an H on metal", "neighbours_(and_how_many_O_each_metal_has)": "Zn at 1.63 Å (3 O), Zn at 1.69 Å (3 O); nearest O at 2.29 and 2.58 Å", "C_Q_MHz": {"r²SCAN": -0.05, "LAK": -0.052, "HSE06": -0.052}, "η": {"r²SCAN": 0.79, "LAK": 0.78, "HSE06": 0.76}}, {"nucleus": "¹⁷O of atom 105", "is": "the most changed O within 4 Å", "neighbours_(and_how_many_O_each_metal_has)": "Zn at 1.87 Å (4 O), Zn at 1.88 Å (4 O), Zn at 1.93 Å (4 O)", "from_the_defect_Å": 2.84, "in_the_perfect_film": "Zn at 1.93 Å (4 O), Zn at 1.95 Å (4 O), Zn at 1.99 Å (4 O), Zn at 2.00 Å (4 O)", "moved_from_there_Å": 0.15, "in_the_perfect_film_in_r²SCAN": {"C_Q_MHz": -2.21, "η": 0.54}, "C_Q_MHz": {"r²SCAN": 4.36, "LAK": 4.08, "HSE06": 4.48}, "η": {"r²SCAN": 0.58, "LAK": 0.62, "HSE06": 0.57}}, {"nucleus": "⁶⁷Zn of atom 24", "is": "the nearest metal to an H on metal", "neighbours": "O at 1.92, 1.92 and 2.05 Å; H at 1.63 Å; nearest metal Zn at 2.60 Å", "from_the_defect_Å": 1.63, "in_the_perfect_film": "O at 1.88, 2.01, 2.02 and 2.12 Å; nearest metal Zn at 2.61 Å", "moved_from_there_Å": 0.5, "in_the_perfect_film_in_r²SCAN": {"C_Q_MHz": -28.5, "η": 0.72}, "C_Q_MHz": {"r²SCAN": 31.9, "LAK": 32.4, "HSE06": 32.6}, "η": {"r²SCAN": 0.39, "LAK": 0.38, "HSE06": 0.4}}, {"nucleus": "⁶⁷Zn of atom 65", "is": "a metal with a share of the trapped electrons", "neighbours": "O at 2.01, 2.04 and 2.08 Å; nearest metal Zn at 2.50 Å", "from_the_defect_Å": 1.87, "in_the_perfect_film": "O at 1.90, 1.95, 2.02 and 2.08 Å; nearest metal Zn at 2.89 Å", "moved_from_there_Å": 0.36, "s_electrons_gained_in_r²SCAN": 0.08, "in_the_perfect_film_in_r²SCAN": {"C_Q_MHz": 21.3, "η": 0.72}, "C_Q_MHz": {"r²SCAN": -16.5, "LAK": -17.2, "HSE06": -17.7}, "η": {"r²SCAN": 0.87, "LAK": 0.88, "HSE06": 0.87}}, {"nucleus": "⁶⁷Zn of atom 42", "is": "a metal with a share of the trapped electrons", "neighbours": "O at 1.94, 1.98 and 2.00 Å; nearest metal Zn at 2.50 Å", "from_the_defect_Å": 1.76, "in_the_perfect_film": "O at 1.86, 1.97, 1.98 and 1.99 Å; nearest metal Zn at 2.71 Å", "moved_from_there_Å": 0.21, "s_electrons_gained_in_r²SCAN": 0.07, "in_the_perfect_film_in_r²SCAN": {"C_Q_MHz": -17.5, "η": 0.41}, "C_Q_MHz": {"r²SCAN": 13.1, "LAK": 13.8, "HSE06": 14.0}, "η": {"r²SCAN": 0.44, "LAK": 0.48, "HSE06": 0.49}}], "other_atoms_within_4_Å": {"columns": "the atom (and its neighbours), its distance from the defect in Å, C_Q in MHz in the perfect film in r²SCAN, the same here in r²SCAN, LAK and HSE06, and η here in r²SCAN", "rows": ["Zn 64 (3 O, was 4 O) 1.63 16.2 -14.1 -14.1 -14.3 0.74", "Zn 46 (3 O and 1 H, was 4 O) 1.69 -15.6 19.7 20.0 20.1 0.54", "Zn 66 (4 O) 2.10 15.8 -19.4 -19.9 -20.5 0.55", "O 136 (Zn4) 2.13 4.07 0.38 0.36 0.44 0.45", "Zn 63 (4 O) 2.35 26.1 29.5 30.1 29.8 0.19", "O 82 (GaZn3) 2.58 -3.12 -3.30 -3.20 -3.42 0.56", "Ga 1 (4 O) 2.75 9.4 11.0 11.1 11.4 0.36", "O 103 (GaZn2, was GaZn3) 2.79 3.11 4.27 4.00 4.44 0.20", "O 102 (Zn4) 2.88 -1.98 2.08 2.05 2.10 0.83", "O 137 (GaZn2) 2.93 5.09 5.42 5.13 5.57 0.73", "Zn 28 (4 O) 2.94 19.9 18.8 19.1 19.2 0.64", "O 134 (Zn4) 3.01 -1.98 -2.53 -2.44 -2.57 0.45", "O 143 (Zn4) 3.02 -2.23 -2.44 -2.40 -2.48 0.90", "O 111 (Ga2Zn) 3.10 4.95 4.29 3.93 4.44 0.18", "O 114 (GaZn2) 3.17 2.41 3.17 2.93 3.30 0.57", "O 78 (GaZn3) 3.18 3.18 3.18 3.01 3.24 0.92", "O 128 (Ga2Zn) 3.25 4.64 5.18 4.86 5.36 0.25", "Zn 35 (4 O) 3.27 -4.0 -8.0 -7.9 -8.3 0.67", "O 117 (Zn4, was Zn3) 3.29 4.21 -2.61 -2.53 -2.70 0.86", "O 127 (GaZn2) 3.29 4.67 -5.78 -5.48 -5.96 0.86", "Zn 48 (4 O) 3.32 31.1 30.9 31.5 31.7 0.90", "O 144 (GaZn2) 3.32 5.22 5.47 5.14 5.63 0.77", "O 74 (Zn4) 3.33 2.21 1.79 1.73 1.86 0.20", "O 93 (GaZn2) 3.36 3.94 4.56 4.23 4.72 0.31", "O 77 (Zn4) 3.37 -2.61 -2.57 -2.44 -2.64 0.07", "O 122 (GaZn2) 3.44 5.34 3.91 3.70 4.05 0.85", "Zn 55 (4 O) 3.48 -12.4 9.2 9.6 9.4 0.53", "O 109 (GaZn3) 3.63 -2.10 1.84 1.74 1.93 0.18", "O 138 (GaZn3) 3.66 -3.95 -3.84 -3.71 -3.96 0.24", "Zn 60 (4 O) 3.67 33.3 14.5 14.7 14.7 0.52", "Ga 5 (4 O) 3.80 16.9 13.5 13.6 14.0 0.23", "Ga 7 (4 O) 3.80 13.2 -11.2 -11.2 -11.8 0.08", "Zn 70 (4 O) 3.85 -19.8 30.9 31.4 31.5 0.70", "Ga 6 (4 O) 3.92 -6.5 17.1 17.2 18.0 0.64", "Zn 45 (4 O) 3.97 19.4 22.3 22.8 22.9 0.32"]}, "run_times": ["r²SCAN ground state, with core levels and field gradients, in VASP, 2 runs (156 atoms): 676 to 786 s each on 16 vCPUs (AMD EPYC).", "LAK ground state, with core levels and field gradients, in VASP (156 atoms): 442 s on 16 vCPUs (AMD EPYC).", "HSE06 ground state, with core levels and field gradients, in VASP (156 atoms): 2,448 s on 16 vCPUs (Intel Xeon)."]}